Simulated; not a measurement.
{"formula": "Li2CaZrS4", "space_group": "P2/m", "property": "orbital make-up of the electronic states", "method": {"name": "r²SCAN, with Löwdin's projections of the states", "program": "our DFT code", "known_error": "In our tests on 61 crystals, our DFT code and VASP agreed within 0.05 eV on a centre and 1 point on a share nine times in ten, but another choice of orbitals often changes a share by 10 to 60% of itself, and typically moves a centre by 0.1 eV, or by 0.3 for an early metal's d and 0.7 for a metal's p."}, "notes": ["Our DFT code projects the states on free atoms' orbitals, made orthogonal by Löwdin's method, and our own script averages over energy, so counts and shares are approximate.", "A shell's centre is the mean energy of the middle 80% of its filled states, over all its element's atoms, and its marks are the means around their 10% and 90% points. Its count includes its share of the bonds, so a formally empty shell has one too.", "Energies are from the valence-band top, and states are counted down to −17 eV. A shell may have gaps between its marks, so its centre is a mean and needn't be a level. Weight in a distant band can pull a mark far out, and the centre too.", "The shares of the highest filled and the lowest empty state are means over any states that are degenerate with them. Those within 0.3 eV can differ, since a flatter band nearby can outweigh that state.", "The rest of the states lies in shells that aren't named, such as most elements' outer s, or in no orbital, as between the atoms. Most metals' empty p shells aren't projected on, so their neighbours' counts and shares take in part of that weight.", "The empty d shell of Ca is projected on for the shares, and not for the counts.", "The d shell of Ca is wide enough to take in part of the neighbours' states, so its weight in the filled states can be too high.", "The remaining notes are on the crystal's structure and ground state.", "The gap in r²SCAN is typically 20 to 30% too narrow, by our tests."], "structure": {"cell": {"a": 6.477, "b": 3.803, "c": 6.682, "beta": 109.39}, "sites": [["Li", "1a", 0, 0, 0], ["Li", "1f", 0, 0.5, 0.5], ["Ca", "1e", 0.5, 0.5, 0], ["Zr", "1g", 0.5, 0, 0.5], ["S", "2m", 0.2529, 0, 0.7274], ["S", "2n", 0.2562, 0.5, 0.2697]], "relaxed_in": "r²SCAN", "starting_structure": "a calculated one from the Alexandria database"}, "values": {"filled_shells": {"Zr 4d": {"electrons_per_atom": 2.6, "centre_eV": null, "lower_mark_eV": null, "upper_mark_eV": -1.4}, "S 3p": {"electrons_per_atom": 5.0, "centre_eV": -1.95, "lower_mark_eV": -3.4, "upper_mark_eV": -0.6}}, "shares_within_0.3_eV_of_the_valence_band_top_percent": {"S 3p": 95, "Zr 4d": 1, "Ca 3d": 1, "the rest": 2}, "shares_within_0.3_eV_of_the_conduction_band_bottom_percent": {"Zr 4d": 78, "S 3p": 11, "Ca 3d": 2, "the rest": 8}, "shares_of_the_highest_filled_state_percent": {"S 3p": 98, "the rest": 2}, "shares_of_the_lowest_empty_state_percent": {"Zr 4d": 80, "S 3p": 7, "Ca 3d": 4, "the rest": 8}}, "ground_state": {"method": "r²SCAN", "program": "our DFT code", "energy_above_hull_meV_per_atom": 50, "magnetic_order": "none"}, "notes_on_the_results": {"notes": ["Part of Zr 4d lies far down, among the s bands, which pull its lower mark down to −9.6 eV, and can pull its centre too, which comes out at −3.21 eV, so neither is given as a value."]}, "run_times": {"this_property": ["Our DFT code, r²SCAN single point with density of states, 2 runs (8 atoms, 112 k-points, 1,215-point k-mesh for the density of states): 15 s each on 16 vCPUs (Intel Xeon).", "Of these, the runs added for the analysis of the shells (methods run: r²SCAN) used 4.0 vCPU-minutes.", "Of these, the runs added for the analysis of the band edges (methods run: r²SCAN) used 4.0 vCPU-minutes.", "A calculation may also rest on runs that weren't added for it."]}}